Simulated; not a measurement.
{"formula": "Na2VO2(PO4)", "space_group": "P2_1/c", "property": "band gap", "method": {"name": "HSE06, without phonons or spin–orbit coupling, but for the values that name the coupling", "program": "dft"}, "notes": ["Coordinates of k are in the reciprocal axes of the conventional cell."], "structure": {"cell": {"a": 6.15, "b": 12.471, "c": 8.052, "beta": 119.2}, "sites": [["Na", "4e", 0.1032, 0.1429, 0.4214], ["Na", "4e", 0.258, 0.0762, 0.0683], ["V", "4e", 0.4131, 0.7176, 0.6227], ["P", "4e", 0.2159, 0.6116, 0.8051], ["O", "4e", 0.0793, 0.5067, 0.7443], ["O", "4e", 0.0983, 0.6961, 0.6429], ["O", "4e", 0.2291, 0.6543, 0.9899], ["O", "4e", 0.3129, 0.2259, 0.2619], ["O", "4e", 0.4062, 0.6448, 0.453], ["O", "4e", 0.4815, 0.608, 0.8231]], "relaxed_in": "r²SCAN", "starting_structure": "a measured one from the Crystallography Open Database"}, "values": {"band_gap_eV": 5.04, "gap_type": "direct", "valence_top_at": "zone-boundary point k = (0.5, 0, 0)", "conduction_bottom_at": "zone-boundary point k = (0.5, 0, 0)", "least_direct_gap_eV": 5.04, "band_gap_with_spin_orbit_eV": 5.04}, "ground_state": {"method": "r²SCAN", "program": "dft", "energy_above_hull_meV_per_atom": 0, "band_gap_eV": 3.65, "magnetic_order": "none"}, "notes_on_the_results": {"notes": ["The conduction bands are as low at Γ, to within 0.01 eV.", "Spin–orbit coupling doesn't change the gap in r²SCAN on this structure, and so is taken not to change HSE06's."], "on_the_method": {"known_error": "In our tests on 35 oxides of early transition metals to which it gave over 4 eV, HSE06's gap was always wider than the measured one, mostly an edge of absorption, by 1.0 eV on average."}}, "run_times": {"this_property": ["HSE06 single point with band energies (40 atoms, 12 k-points, bands at 6 k-points): 46 s on 16 vCPUs (AMD EPYC).", "r²SCAN+SOC single point with band energies (40 atoms, 18 k-points, with a search for the band edges over many further k-points): 36 s on 16 vCPUs (AMD EPYC).", "Together these used 22 vCPU-minutes.", "Of these, the runs added for a study of the band edges with spin–orbit coupling (methods run: r²SCAN+SOC) used 9.6 vCPU-minutes.", "A calculation may also rest on runs that weren't added for it."]}}